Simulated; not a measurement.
{"material": "TiNi₂Ga on InAlAs₂(001)", "family": "metallic compounds on III–V and II–VI semiconductors", "design": {"semiconductor": "InAlAs2", "face": "(001)", "contact": "TiNi2Ga"}, "name": "TiNi₂Ga on InAlAs₂(001)", "semiconductor": "InAlAs2", "semiconductor_face": "(001)", "contact": "TiNi2Ga", "contact_structure": "relaxed from COD 1522461", "contact_space_group": "Fm-3m", "spin": "none, so any magnetic order is left out", "terminating_element": null, "segregated_element": null, "method": "Periodic cells of alternating semiconductor and contact, each with two interfaces and its own orientation of the contact, which takes the strain. The learned potential PET-MAD chose each cell's endings and arrangement. Our DFT code then relaxed all but the semiconductor's middle in r²SCAN (PAW, 480 eV). A barrier joins r²SCAN's Fermi level to the bulk's HSE06 band edges through the electrostatic potential in that middle, with spin–orbit coupling in the valence edge. It and the interface energy are means of the cell's two interfaces. The interface energy is against the bulk semiconductor and the strained contact, whose strain energy is the learned potential's, at the chemical potentials given, which are in the middle of any range that is left free, and against the pure element for any added atoms. That with no reservoir has each cell at the potentials that favour it least, of those that the two crystals allow with the difference between the two mixed elements held as given. A relaxation has settled once its forces are under 0.12 eV/Å and the next step promises under 0.03 eV, or once they are under 0.35 eV/Å and two steps have gained under 0.03 eV.", "check_against_measurements": {"summary": "This method failed its comparison with measurements on such contacts. Against 47 published barriers of cleanly laid contacts on III–V crystals, nearly all pure metals and two on an antimony-covered face, it was 0.30 eV off (root mean square), and 0.19 eV too low on average. The difference between two contacts on one crystal was 0.22 eV off, which is worse than the 0.17 eV of predicting none, though the difference between two semiconductors under one metal did beat that. These compounds, the ordered alloys and interface energies are unchecked. So these values are this method's, and aren't known to be a real contact's.", "properties": {}}, "notes": ["arsenic's chemical potential is against its layers as r²SCAN relaxed them, which lie much further apart than in grey arsenic", "every interface is clean and at 0 K; the search lets the outer 3 to 4 Å of each crystal mix, which for a reactive metal can take up most or all of the contact, as that may be only 11 Å thick", "the search is short and can miss the lowest arrangement, and the barriers have no image lowering or band bending", "the k-mesh is shifted to leave out the zone's centre, so states at a band's very edge aren't sampled; a negative barrier means that the Fermi level lies in the band, and its size is rough", "VASP supplied the band edges' small steps from the k-mesh to the true extrema, and the spin–orbit shift", "the two mixed elements' chemical potentials differ as the energies of formation of InAs and AlAs do, or as nearly as the contact allows", "InAlAs₂ is an ordered crystal, which stands for the alloy with equal parts"], "caution": "Some of these results are doubtful; see the notes after them.", "electron_barrier_eV": 0.39, "hole_barrier_eV": 0.97, "hse06_band_gap_eV": 1.36, "interface_energy_J_per_m2": 0.84, "interface_energy_with_no_reservoir_J_per_m2": 1.27, "values_are": "means over the cells", "cells_without_a_result": 0, "barrier_standard_error_eV": 0.14, "barrier_standard_error_is": "from these cells' scatter", "chemical_potentials_against_the_elements_eV": {"In": -0.37, "Al": -0.85, "As": -0.37, "Ti": -0.75, "Ni": -0.37, "Ga": -0.75}, "cells": [{"contact_face": "(100)", "contact_strains_percent": [0.8, 0.8], "area_angstrom2": 69.1, "formula": "Al16As36Ga16In17Ni37Ti17", "electron_barrier_eV": 0.25, "hole_barrier_eV": 1.11, "interface_energy_J_per_m2": 0.72, "rough_electron_barriers_at_the_semiconductors_upper_and_lower_faces_from_the_field_in_its_middle_eV": [0.43, 0.07], "k_mesh": [4, 4, 1], "largest_force_eV_per_angstrom": 0.099, "relaxation_settled": true, "thickest_mixed_layer_angstrom": 0.1, "contact_atoms": 70, "contact_atoms_over_3.6_angstrom_from_the_semiconductors": 45, "structure_from_the_learned_potential": {"lattice_angstrom": [[8.311, 0.0, 0.0], [0.0, 8.311, 0.0], [-2.089, 2.169, 37.622]], "species": ["Ni", "Ni", "Ni", "Ni", "Ni", "Ni", "Ni", "Ni", "Ti", "Ti", "Ti", "Ti", "Ga", "Ga", "Ga", "Ga", "Ni", "Ni", "Ni", "Ni", "Ni", "Ni", "Ni", "As", "As", "As", "As", "In", "In", "In", "In", "As", "As", "As", "As", "In", "Al", "Al", "Al", "Al", "As", "As", "As", "As", "In", "In", "In", "In", "As", "As", "As", "As", "Al", "Al", "Al", "Al", "As", "As", "As", "As", "In", "In", "In", "In", "As", "As", "As", "As", "Al", "Al", "Al", "Al", "As", "As", "As", "As", "In", "In", "In", "In", "As", "As", "As", "As", "Al", "Al", "Al", "Al", "Ti", "As", "As", "As", "As", "Ni", "Ni", "Ni", "Ni", "Ni", "Ni", "Ga", "Ga", "Ti", "Ti", "Ti", "Ti", "Ga", "Ga", "Ni", "Ni", "Ni", "Ni", "Ni", "Ni", "Ni", "Ni", "Ga", "Ga", "Ga", "Ga", "Ti", "Ti", "Ti", "Ti", "Ni", "Ni", "Ni", "Ni", "Ni", "Ni", "Ni", "Ni", "Ga", "Ga", "Ga", "Ga", "Ti", "Ti", "Ti", "Ti"], "cartesian_positions_angstrom": [[6.235, 2.076, -15.978], [2.09, 6.244, -15.95], [4.167, 4.179, -15.934], [0.0, 4.172, -15.933], [4.165, -0.025, -15.935], [0.003, 8.282, -15.932], [6.244, 6.231, -15.994], [2.078, 2.087, -15.912], [6.238, 4.207, -14.531], [6.238, 8.258, -14.532], [2.083, 8.234, -14.569], [2.083, 4.243, -14.569], [-0.017, 2.073, -14.585], [4.172, 2.077, -14.587], [4.183, 6.233, -14.42], [-0.012, 6.23, -14.42], [6.244, 6.238, -12.955], [8.253, 0.082, -13.126], [8.253, 4.064, -13.12], [4.225, 0.087, -13.125], [4.225, 4.067, -13.121], [6.229, 2.082, -13.205], [2.077, 2.086, -13.271], [2.084, 4.374, -12.03], [2.086, 8.096, -12.034], [6.241, 8.411, -11.759], [6.241, 4.069, -11.757], [0.34, 2.074, -11.372], [3.826, 2.078, -11.373], [2.08, 6.239, -10.139], [6.237, 6.243, -10.192], [0.374, 2.083, -8.648], [3.793, 2.083, -8.65], [-0.009, 6.24, -8.602], [4.172, 6.238, -8.603], [6.24, 2.11, -9.486], [0.035, 0.008, -7.26], [0.036, 4.16, -7.259], [4.131, 8.319, -7.262], [4.128, 4.158, -7.259], [6.238, 0.023, -5.952], [6.237, 4.134, -5.952], [2.083, -0.006, -5.896], [2.081, 4.162, -5.894], [6.233, 6.233, -4.298], [6.233, 2.078, -4.298], [2.078, 6.233, -4.298], [2.078, 2.078, -4.298], [0.0, 6.233, -2.695], [0.0, 2.078, -2.695], [4.156, 6.233, -2.695], [4.156, 2.078, -2.695], [0.0, 0.0, -1.348], [0.0, 4.156, -1.348], [4.156, 8.311, -1.348], [4.156, 4.156, -1.348], [6.233, 0.0, 0.0], [6.233, 4.156, 0.0], [2.078, 0.0, 0.0], [2.078, 4.156, 0.0], [6.233, 6.233, 1.603], [6.233, 2.078, 1.603], [2.078, 6.233, 1.603], [2.078, 2.078, 1.603], [0.0, 6.233, 3.206], [0.0, 2.078, 3.206], [4.156, 6.233, 3.206], [4.156, 2.078, 3.206], [0.0, 0.0, 4.554], [0.0, 4.156, 4.554], [4.156, 8.311, 4.554], [4.156, 4.156, 4.554], [6.238, -0.006, 5.915], [6.232, 4.142, 5.907], [2.072, -0.003, 5.915], [2.078, 4.143, 5.907], [2.092, 6.22, 7.497], [6.214, 6.218, 7.499], [6.234, 2.071, 7.515], [2.065, 2.074, 7.518], [4.15, 2.084, 9.103], [-0.001, 6.105, 9.1], [4.154, 6.247, 9.12], [8.304, 2.202, 9.139], [8.305, 8.276, 10.099], [4.154, 4.163, 10.422], [4.154, 0.012, 10.434], [8.308, 5.523, 11.544], [8.312, 2.338, 11.719], [6.258, 0.234, 11.768], [2.044, 0.231, 11.768], [2.101, 4.142, 11.845], [6.206, 4.144, 11.846], [8.306, 7.726, 12.498], [1.984, 6.288, 13.049], [6.315, 6.291, 13.05], [4.152, 0.11, 13.063], [2.045, 2.16, 13.176], [6.26, 2.162, 13.174], [4.148, 6.281, 14.319], [4.152, 2.19, 14.437], [1.996, 0.062, 14.444], [6.304, 0.062, 14.444], [6.237, 4.245, 14.462], [2.062, 4.245, 14.462], [8.303, 6.295, 14.509], [8.306, 2.201, 14.514], [4.153, 0.052, 15.801], [4.15, 4.279, 15.846], [2.116, 6.312, 15.874], [6.181, 6.309, 15.875], [2.103, 2.144, 15.881], [6.206, 2.143, 15.885], [-0.006, 4.272, 15.947], [-0.002, 0.127, 15.977], [6.203, 4.238, 17.336], [6.195, 0.076, 17.328], [2.096, 4.24, 17.335], [2.11, 0.078, 17.329], [8.306, 2.182, 17.352], [8.303, 6.341, 17.345], [4.149, 2.159, 17.327], [4.148, 6.326, 17.323], [2.094, 2.159, 18.776], [2.084, 6.323, 18.782], [6.213, 2.155, 18.774], [6.218, 6.32, 18.78], [8.304, 4.274, 18.734], [8.308, 0.106, 18.756], [4.147, 4.242, 18.798], [4.154, 0.09, 18.8], [4.152, 2.168, 20.225], [4.151, 6.315, 20.223], [8.306, 2.189, 20.212], [8.306, 6.319, 20.217], [6.239, 0.088, 20.228], [6.238, 4.243, 20.207], [2.062, 0.091, 20.227], [2.055, 4.245, 20.206]]}, "structure_relaxed_in_r2scan": {"lattice_angstrom": [[8.311, 0.0, 0.0], [0.0, 8.311, 0.0], [-2.086, 2.161, 37.634]], "species": ["Ni", "Ni", "Ni", "Ni", "Ni", "Ni", "Ni", "Ni", "Ti", "Ti", "Ti", "Ti", "Ga", "Ga", "Ga", "Ga", "Ni", "Ni", "Ni", "Ni", "Ni", "Ni", "Ni", "As", "As", "As", "As", "In", "In", "In", "In", "As", "As", "As", "As", "In", "Al", "Al", "Al", "Al", "As", "As", "As", "As", "In", "In", "In", "In", "As", "As", "As", "As", "Al", "Al", "Al", "Al", "As", "As", "As", "As", "In", "In", "In", "In", "As", "As", "As", "As", "Al", "Al", "Al", "Al", "As", "As", "As", "As", "In", "In", "In", "In", "As", "As", "As", "As", "Al", "Al", "Al", "Al", "Ti", "As", "As", "As", "As", "Ni", "Ni", "Ni", "Ni", "Ni", "Ni", "Ga", "Ga", "Ti", "Ti", "Ti", "Ti", "Ga", "Ga", "Ni", "Ni", "Ni", "Ni", "Ni", "Ni", "Ni", "Ni", "Ga", "Ga", "Ga", "Ga", "Ti", "Ti", "Ti", "Ti", "Ni", "Ni", "Ni", "Ni", "Ni", "Ni", "Ni", "Ni", "Ga", "Ga", "Ga", "Ga", "Ti", "Ti", "Ti", "Ti"], "cartesian_positions_angstrom": [[6.235, 2.074, -15.978], [2.086, 6.241, -15.991], [4.165, 4.192, -15.909], [-0.0, 4.188, -15.91], [4.168, -0.031, -15.91], [-0.003, 8.278, -15.91], [6.241, 6.231, -15.971], [2.079, 2.084, -15.955], [6.239, 4.187, -14.535], [6.238, 8.28, -14.534], [2.083, 8.237, -14.564], [2.083, 4.241, -14.564], [-0.014, 2.078, -14.607], [4.174, 2.08, -14.608], [4.191, 6.236, -14.436], [-0.023, 6.234, -14.437], [6.239, 6.233, -12.954], [8.272, 0.079, -13.125], [8.271, 4.076, -13.121], [4.206, 0.08, -13.125], [4.207, 4.079, -13.122], [6.233, 2.078, -13.191], [2.08, 2.086, -13.302], [2.084, 4.356, -12.003], [2.084, 8.116, -12.003], [6.24, 8.401, -11.774], [6.24, 4.07, -11.775], [0.368, 2.075, -11.409], [3.798, 2.077, -11.412], [2.079, 6.236, -10.149], [6.235, 6.239, -10.205], [0.352, 2.08, -8.644], [3.809, 2.08, -8.646], [-0.009, 6.236, -8.593], [4.167, 6.236, -8.593], [6.237, 2.095, -9.6], [0.025, 0.008, -7.266], [0.025, 4.153, -7.265], [4.136, 8.32, -7.266], [4.135, 4.152, -7.266], [6.235, 0.014, -5.926], [6.235, 4.143, -5.926], [2.08, -0.005, -5.885], [2.08, 4.161, -5.884], [6.233, 6.233, -4.298], [6.233, 2.078, -4.298], [2.078, 6.233, -4.298], [2.078, 2.078, -4.298], [0.0, 6.233, -2.695], [0.0, 2.078, -2.695], [4.156, 6.233, -2.695], [4.156, 2.078, -2.695], [0.0, 0.0, -1.348], [0.0, 4.156, -1.348], [4.156, 8.311, -1.348], [4.156, 4.156, -1.348], [6.233, 0.0, 0.0], [6.233, 4.156, 0.0], [2.078, 0.0, 0.0], [2.078, 4.156, 0.0], [6.233, 6.233, 1.603], [6.233, 2.078, 1.603], [2.078, 6.233, 1.603], [2.078, 2.078, 1.603], [0.0, 6.233, 3.206], [0.0, 2.078, 3.206], [4.156, 6.233, 3.206], [4.156, 2.078, 3.206], [0.0, 0.0, 4.554], [0.0, 4.156, 4.554], [4.156, 8.311, 4.554], [4.156, 4.156, 4.554], [6.235, -0.001, 5.908], [6.232, 4.144, 5.902], [2.075, -0.001, 5.908], [2.078, 4.145, 5.902], [2.09, 6.224, 7.511], [6.22, 6.223, 7.511], [6.236, 2.072, 7.533], [2.07, 2.073, 7.534], [4.154, 2.092, 9.113], [-0.001, 6.13, 9.088], [4.154, 6.244, 9.118], [8.309, 2.227, 9.121], [8.309, 8.304, 10.106], [4.155, 4.17, 10.459], [4.155, 0.006, 10.441], [8.31, 5.588, 11.569], [8.31, 2.419, 11.714], [6.242, 0.235, 11.77], [2.066, 0.234, 11.769], [2.086, 4.159, 11.84], [6.223, 4.16, 11.841], [8.309, 7.797, 12.485], [1.984, 6.299, 13.068], [6.322, 6.3, 13.068], [4.153, 0.064, 13.016], [1.999, 2.16, 13.16], [6.307, 2.16, 13.161], [4.152, 6.292, 14.354], [4.153, 2.166, 14.41], [2.03, 0.064, 14.454], [6.277, 0.064, 14.455], [6.226, 4.236, 14.466], [2.077, 4.236, 14.466], [8.308, 6.316, 14.502], [8.31, 2.168, 14.524], [4.154, 0.059, 15.839], [4.15, 4.257, 15.868], [2.096, 6.308, 15.832], [6.208, 6.308, 15.831], [2.113, 2.146, 15.847], [6.195, 2.145, 15.846], [-0.004, 4.273, 15.931], [-0.001, 0.091, 15.968], [6.22, 4.239, 17.328], [6.215, 0.074, 17.325], [2.082, 4.24, 17.328], [2.093, 0.075, 17.325], [8.309, 2.173, 17.342], [8.308, 6.325, 17.346], [4.154, 2.157, 17.317], [4.152, 6.317, 17.32], [2.076, 2.166, 18.768], [2.079, 6.313, 18.787], [6.231, 2.165, 18.768], [6.225, 6.312, 18.787], [8.306, 4.255, 18.756], [8.31, 0.094, 18.778], [4.15, 4.238, 18.764], [4.154, 0.082, 18.754], [4.153, 2.158, 20.222], [4.152, 6.317, 20.226], [8.308, 2.182, 20.218], [8.308, 6.31, 20.222], [6.225, 0.084, 20.218], [6.225, 4.238, 20.208], [2.084, 0.085, 20.217], [2.076, 4.239, 20.208]]}}, {"contact_face": "(100)", "contact_strains_percent": [0.8, 0.8], "area_angstrom2": 86.3, "formula": "Al20As45Ga25In20Ni48Ti26", "electron_barrier_eV": 0.53, "hole_barrier_eV": 0.83, "interface_energy_J_per_m2": 0.96, "k_mesh": [4, 4, 1], "largest_force_eV_per_angstrom": 0.077, "relaxation_settled": true, "thickest_mixed_layer_angstrom": 0.5, "contact_atoms": 99, "contact_atoms_over_3.6_angstrom_from_the_semiconductors": 69, "structure_from_the_learned_potential": {"lattice_angstrom": [[4.156, 8.311, 0.0], [-8.311, 4.156, 0.0], [-4.088, 0.285, 39.569]], "species": ["Ni", "Ni", "Ni", "Ni", "Ni", "Ni", "Ni", "Ni", "Ni", "Ni", "Ga", "Ti", "Ga", "Ti", "Ga", "Ga", "Ga", "Ti", "Ti", "Ti", "Ni", "Ni", "Ni", "Ni", "Ni", "Ni", "As", "Ni", "As", "As", "As", "Ti", "As", "In", "In", "In", "In", "In", "As", "As", "As", "As", "As", "Al", "Al", "Al", "Al", "Al", "As", "As", "As", "As", "As", "In", "In", "In", "In", "In", "As", "As", "As", "As", "As", "Al", "Al", "Al", "Al", "Al", "As", "As", "As", "As", "As", "In", "In", "In", "In", "In", "As", "As", "As", "As", "As", "Al", "Al", "Al", "Al", "Al", "As", "As", "As", "As", "As", "In", "In", "In", "In", "In", "As", "As", "As", "As", "As", "Al", "Al", "Al", "Al", "Al", "As", "As", "As", "As", "As", "Ni", "Ti", "Ti", "Ti", "Ti", "Ga", "Ga", "Ga", "Ti", "Ga", "Ga", "Ni", "Ni", "Ni", "Ni", "Ni", "Ni", "Ni", "Ni", "Ni", "Ni", "Ga", "Ti", "Ti", "Ga", "Ti", "Ga", "Ti", "Ga", "Ga", "Ti", "Ni", "Ni", "Ni", "Ni", "Ni", "Ni", "Ni", "Ni", "Ni", "Ni", "Ga", "Ga", "Ga", "Ga", "Ga", "Ti", "Ti", "Ti", "Ti", "Ti", "Ni", "Ni", "Ni", "Ni", "Ni", "Ni", "Ni", "Ni", "Ni", "Ni", "Ga", "Ga", "Ga", "Ga", "Ga", "Ti", "Ti", "Ti", "Ti", "Ti"], "cartesian_positions_angstrom": [[-5.802, 8.954, -15.704], [2.879, 7.706, -15.706], [-2.829, 8.478, -15.66], [-0.803, 2.229, -15.628], [0.098, 8.032, -15.602], [-6.14, 6.099, -15.533], [-0.187, 5.253, -15.538], [-2.252, 11.365, -15.524], [-3.364, 5.816, -15.486], [-3.818, 2.559, -15.432], [-4.063, 10.234, -14.342], [-2.065, 3.976, -14.214], [0.825, 3.478, -14.242], [-7.911, 4.67, -14.172], [-1.522, 6.761, -14.176], [-4.919, 4.558, -14.081], [1.727, 9.316, -14.12], [1.542, 6.396, -13.916], [-4.549, 7.575, -13.898], [-1.274, 9.509, -13.889], [-2.277, 11.418, -12.907], [-3.789, 2.803, -12.856], [-0.794, 2.242, -12.837], [-0.242, 5.078, -12.795], [-3.234, 5.732, -12.782], [-6.279, 6.175, -12.757], [0.244, 7.982, -12.293], [2.534, 8.207, -11.993], [-2.879, 8.002, -11.969], [1.966, 4.433, -11.916], [-2.056, 3.958, -11.597], [-4.178, 10.192, -11.694], [-7.702, 4.587, -11.602], [-1.282, 10.471, -10.802], [-1.934, 1.692, -10.115], [-6.258, 6.431, -10.131], [-2.104, 6.201, -10.137], [1.966, 6.726, -9.971], [-3.913, 10.345, -8.906], [0.055, 10.34, -8.589], [-4.181, 6.221, -8.564], [-0.072, 6.251, -8.501], [0.051, 2.133, -8.467], [-4.185, 4.128, -7.249], [-4.141, 8.39, -7.347], [0.067, -0.079, -7.359], [-0.002, 4.163, -7.147], [-0.041, 8.327, -7.172], [-6.242, 4.13, -5.906], [-6.185, 8.335, -5.915], [2.122, 8.296, -5.952], [-2.113, 4.162, -5.89], [-2.126, 8.321, -5.892], [-2.078, 10.389, -4.298], [-6.233, 6.233, -4.298], [2.078, 6.233, -4.298], [-2.078, 2.078, -4.298], [-2.078, 6.233, -4.298], [-4.156, 2.078, -2.695], [-4.156, 6.233, -2.695], [-4.156, 10.389, -2.695], [0.0, 2.078, -2.695], [0.0, 6.233, -2.695], [-4.156, 4.156, -1.348], [-4.156, 8.311, -1.348], [0.0, 0.0, -1.348], [0.0, 4.156, -1.348], [0.0, 8.311, -1.348], [-6.233, 4.156, 0.0], [-6.233, 8.311, 0.0], [2.078, 8.311, 0.0], [-2.078, 4.156, 0.0], [-2.078, 8.311, 0.0], [-2.078, 10.389, 1.603], [-6.233, 6.233, 1.603], [2.078, 6.233, 1.603], [-2.078, 2.078, 1.603], [-2.078, 6.233, 1.603], [-4.156, 2.078, 3.206], [-4.156, 6.233, 3.206], [-4.156, 10.389, 3.206], [0.0, 2.078, 3.206], [0.0, 6.233, 3.206], [-4.156, 4.156, 4.554], [-4.156, 8.311, 4.554], [0.0, 0.0, 4.554], [0.0, 4.156, 4.554], [0.0, 8.311, 4.554], [-6.234, 4.15, 5.929], [-6.246, 8.297, 5.903], [2.072, 8.284, 5.906], [-2.075, 4.163, 5.9], [-2.064, 8.319, 5.907], [-2.082, 2.07, 7.462], [-2.044, 6.244, 7.497], [2.046, 6.204, 7.51], [-6.264, 6.239, 7.524], [-2.054, 10.38, 7.532], [-4.137, 6.247, 9.059], [-4.174, 10.367, 9.073], [-0.061, 2.084, 9.128], [0.059, 10.355, 9.138], [-0.004, 6.182, 9.189], [-4.104, 4.178, 10.395], [-4.139, 8.304, 10.42], [4.132, 8.294, 10.418], [0.038, 8.279, 10.503], [-0.061, 4.089, 10.572], [-6.215, 4.162, 11.614], [-2.065, 8.252, 11.838], [-6.225, 8.279, 11.857], [2.146, 7.917, 11.898], [-2.166, 4.596, 11.929], [-7.193, 6.11, 12.666], [2.681, 5.958, 13.692], [-2.521, 6.595, 13.738], [-0.318, 3.624, 13.786], [0.59, 8.943, 13.822], [-0.645, 0.653, 13.859], [-2.378, 9.644, 13.88], [-3.186, 3.724, 14.024], [-6.144, 4.197, 14.028], [-5.555, 7.154, 14.033], [0.091, 6.293, 14.195], [-3.837, 11.163, 15.105], [-4.761, 2.372, 15.223], [0.948, 1.929, 15.299], [-4.296, 5.515, 15.314], [-3.99, 8.416, 15.299], [-1.981, 2.071, 15.315], [-1.167, 8.024, 15.437], [1.847, 7.572, 15.452], [1.378, 4.611, 15.485], [-1.6, 5.084, 15.548], [-6.098, 4.223, 16.738], [-2.398, 9.705, 16.717], [-0.624, 0.471, 16.716], [-5.253, 10.019, 16.805], [-3.234, 3.77, 16.792], [-0.328, 3.386, 16.805], [-5.662, 7.116, 16.796], [-2.798, 6.786, 16.833], [0.556, 9.204, 16.823], [0.132, 6.334, 16.915], [1.401, 4.606, 18.241], [-1.176, 8.078, 18.25], [-3.606, 11.324, 18.245], [-1.92, 2.102, 18.214], [-4.428, 5.424, 18.227], [-7.332, 5.886, 18.2], [-1.581, 5.03, 18.258], [-4.014, 8.424, 18.271], [1.887, 7.619, 18.22], [-4.911, 2.551, 18.226], [-0.666, 0.518, 19.671], [-3.207, 3.756, 19.676], [-5.682, 7.106, 19.658], [0.151, 6.344, 19.671], [-2.39, 9.672, 19.698], [-5.281, 10.066, 19.679], [0.55, 9.225, 19.69], [-6.102, 4.231, 19.68], [-0.278, 3.394, 19.663], [-2.775, 6.72, 19.663], [1.866, 7.606, 21.127], [-4.893, 2.556, 21.18], [-7.348, 5.889, 21.134], [-1.524, 5.052, 21.062], [-4.057, 8.367, 21.06], [1.394, 4.613, 21.09], [-1.119, 8.033, 21.108], [-3.635, 11.355, 21.119], [-1.911, 2.119, 21.12], [-4.457, 5.45, 21.093], [-0.303, 3.427, 22.534], [-2.784, 6.726, 22.478], [-5.264, 10.005, 22.545], [0.608, 9.201, 22.589], [-6.129, 4.26, 22.619], [-0.657, 0.504, 22.631], [-3.204, 3.81, 22.521], [-5.681, 7.108, 22.567], [0.162, 6.332, 22.504], [-2.431, 9.656, 22.562]]}, "structure_relaxed_in_r2scan": {"lattice_angstrom": [[4.156, 8.311, 0.0], [-8.311, 4.156, 0.0], [-4.081, 0.275, 39.583]], "species": ["Ni", "Ni", "Ni", "Ni", "Ni", "Ni", "Ni", "Ni", "Ni", "Ni", "Ga", "Ti", "Ga", "Ti", "Ga", "Ga", "Ga", "Ti", "Ti", "Ti", "Ni", "Ni", "Ni", "Ni", "Ni", "Ni", "As", "Ni", "As", "As", "As", "Ti", "As", "In", "In", "In", "In", "In", "As", "As", "As", "As", "As", "Al", "Al", "Al", "Al", "Al", "As", "As", "As", "As", "As", "In", "In", "In", "In", "In", "As", "As", "As", "As", "As", "Al", "Al", "Al", "Al", "Al", "As", "As", "As", "As", "As", "In", "In", "In", "In", "In", "As", "As", "As", "As", "As", "Al", "Al", "Al", "Al", "Al", "As", "As", "As", "As", "As", "In", "In", "In", "In", "In", "As", "As", "As", "As", "As", "Al", "Al", "Al", "Al", "Al", "As", "As", "As", "As", "As", "Ni", "Ti", "Ti", "Ti", "Ti", "Ga", "Ga", "Ga", "Ti", "Ga", "Ga", "Ni", "Ni", "Ni", "Ni", "Ni", "Ni", "Ni", "Ni", "Ni", "Ni", "Ga", "Ti", "Ti", "Ga", "Ti", "Ga", "Ti", "Ga", "Ga", "Ti", "Ni", "Ni", "Ni", "Ni", "Ni", "Ni", "Ni", "Ni", "Ni", "Ni", "Ga", "Ga", "Ga", "Ga", "Ga", "Ti", "Ti", "Ti", "Ti", "Ti", "Ni", "Ni", "Ni", "Ni", "Ni", "Ni", "Ni", "Ni", "Ni", "Ni", "Ga", "Ga", "Ga", "Ga", "Ga", "Ti", "Ti", "Ti", "Ti", "Ti"], "cartesian_positions_angstrom": [[-5.799, 8.989, -15.719], [2.854, 7.669, -15.708], [-2.828, 8.496, -15.666], [-0.829, 2.249, -15.606], [0.109, 8.018, -15.57], [-6.122, 6.153, -15.504], [-0.163, 5.278, -15.532], [-2.238, 11.333, -15.509], [-3.384, 5.848, -15.498], [-3.826, 2.576, -15.453], [-4.046, 10.236, -14.344], [-2.066, 3.973, -14.204], [0.803, 3.501, -14.23], [-7.913, 4.671, -14.178], [-1.529, 6.746, -14.206], [-4.905, 4.595, -14.079], [1.696, 9.309, -14.127], [1.582, 6.396, -13.888], [-4.565, 7.612, -13.898], [-1.305, 9.483, -13.86], [-2.244, 11.431, -12.93], [-3.767, 2.819, -12.88], [-0.848, 2.226, -12.832], [-0.266, 5.093, -12.77], [-3.187, 5.739, -12.773], [-6.322, 6.177, -12.755], [0.212, 7.87, -12.26], [2.536, 8.165, -11.993], [-2.875, 8.027, -11.977], [1.975, 4.424, -11.927], [-2.058, 3.956, -11.594], [-4.169, 10.207, -11.72], [-7.707, 4.577, -11.61], [-1.23, 10.458, -10.843], [-1.928, 1.659, -10.141], [-6.264, 6.428, -10.148], [-2.096, 6.21, -10.158], [1.963, 6.674, -9.994], [-3.911, 10.35, -8.864], [0.054, 10.344, -8.589], [-4.179, 6.218, -8.573], [-0.072, 6.243, -8.491], [0.047, 2.124, -8.464], [-4.181, 4.131, -7.256], [-4.146, 8.377, -7.344], [0.07, -0.08, -7.344], [-0.008, 4.158, -7.146], [-0.039, 8.324, -7.175], [-6.236, 4.134, -5.896], [-6.192, 8.331, -5.906], [2.12, 8.3, -5.939], [-2.116, 4.161, -5.883], [-2.126, 8.318, -5.887], [-2.078, 10.389, -4.298], [-6.233, 6.233, -4.298], [2.078, 6.233, -4.298], [-2.078, 2.078, -4.298], [-2.078, 6.233, -4.298], [-4.156, 2.078, -2.695], [-4.156, 6.233, -2.695], [-4.156, 10.389, -2.695], [0.0, 2.078, -2.695], [0.0, 6.233, -2.695], [-4.156, 4.156, -1.348], [-4.156, 8.311, -1.348], [0.0, 0.0, -1.348], [0.0, 4.156, -1.348], [0.0, 8.311, -1.348], [-6.233, 4.156, 0.0], [-6.233, 8.311, 0.0], [2.078, 8.311, 0.0], [-2.078, 4.156, 0.0], [-2.078, 8.311, 0.0], [-2.078, 10.389, 1.603], [-6.233, 6.233, 1.603], [2.078, 6.233, 1.603], [-2.078, 2.078, 1.603], [-2.078, 6.233, 1.603], [-4.156, 2.078, 3.206], [-4.156, 6.233, 3.206], [-4.156, 10.389, 3.206], [0.0, 2.078, 3.206], [0.0, 6.233, 3.206], [-4.156, 4.156, 4.554], [-4.156, 8.311, 4.554], [0.0, 0.0, 4.554], [0.0, 4.156, 4.554], [0.0, 8.311, 4.554], [-6.233, 4.15, 5.923], [-6.244, 8.3, 5.896], [2.071, 8.289, 5.898], [-2.076, 4.166, 5.895], [-2.064, 8.322, 5.901], [-2.09, 2.072, 7.466], [-2.041, 6.247, 7.501], [2.046, 6.208, 7.511], [-6.262, 6.24, 7.523], [-2.052, 10.378, 7.538], [-4.136, 6.252, 9.052], [-4.177, 10.371, 9.067], [-0.061, 2.095, 9.111], [0.055, 10.36, 9.139], [-0.002, 6.197, 9.188], [-4.107, 4.188, 10.401], [-4.154, 8.305, 10.422], [4.13, 8.301, 10.402], [0.03, 8.294, 10.524], [-0.059, 4.1, 10.563], [-6.223, 4.154, 11.574], [-2.088, 8.295, 11.833], [-6.237, 8.27, 11.851], [2.168, 7.95, 11.896], [-2.16, 4.57, 11.926], [-7.152, 6.082, 12.686], [2.669, 5.964, 13.674], [-2.51, 6.596, 13.73], [-0.315, 3.629, 13.779], [0.587, 8.959, 13.815], [-0.637, 0.642, 13.863], [-2.374, 9.636, 13.898], [-3.179, 3.73, 14.026], [-6.162, 4.166, 14.0], [-5.542, 7.165, 14.038], [0.091, 6.303, 14.155], [-3.872, 11.148, 15.073], [-4.746, 2.378, 15.217], [0.958, 1.946, 15.282], [-4.286, 5.504, 15.303], [-3.983, 8.406, 15.324], [-1.983, 2.06, 15.301], [-1.159, 8.01, 15.445], [1.827, 7.57, 15.444], [1.342, 4.615, 15.483], [-1.578, 5.093, 15.538], [-6.097, 4.22, 16.677], [-2.404, 9.699, 16.718], [-0.64, 0.476, 16.713], [-5.268, 10.041, 16.794], [-3.205, 3.758, 16.788], [-0.315, 3.383, 16.801], [-5.646, 7.13, 16.784], [-2.79, 6.763, 16.834], [0.55, 9.206, 16.819], [0.131, 6.338, 16.912], [1.416, 4.631, 18.272], [-1.169, 8.076, 18.266], [-3.578, 11.35, 18.188], [-1.904, 2.106, 18.207], [-4.463, 5.389, 18.18], [-7.305, 5.842, 18.15], [-1.561, 5.008, 18.288], [-4.012, 8.441, 18.242], [1.863, 7.625, 18.244], [-4.923, 2.582, 18.178], [-0.646, 0.516, 19.681], [-3.229, 3.757, 19.678], [-5.684, 7.071, 19.649], [0.152, 6.345, 19.684], [-2.392, 9.706, 19.701], [-5.246, 10.094, 19.674], [0.547, 9.259, 19.691], [-6.118, 4.218, 19.696], [-0.259, 3.353, 19.661], [-2.791, 6.716, 19.648], [1.853, 7.625, 21.118], [-4.9, 2.585, 21.232], [-7.343, 5.872, 21.216], [-1.524, 5.032, 21.037], [-4.066, 8.352, 21.042], [1.423, 4.606, 21.065], [-1.116, 8.044, 21.08], [-3.635, 11.384, 21.223], [-1.914, 2.125, 21.138], [-4.47, 5.42, 21.13], [-0.294, 3.45, 22.534], [-2.782, 6.717, 22.455], [-5.259, 9.996, 22.55], [0.592, 9.199, 22.609], [-6.128, 4.277, 22.667], [-0.692, 0.518, 22.675], [-3.188, 3.802, 22.557], [-5.653, 7.121, 22.57], [0.173, 6.335, 22.505], [-2.437, 9.63, 22.572]]}}], "notes_on_the_results": {"notes": ["in cells 1 and 2 the two interfaces together are rich in the semiconductor's anions, as the search could choose among a face's endings and add atoms; a real contact with fewer to draw on could have another barrier", "at electron barriers under 0.08 eV the Fermi level is inside r²SCAN's own conduction band, whose electrons may hold the barrier up", "the search could add or remove atoms at the chemical potentials given, as if from a reservoir, and the interface energy includes what that gained; had the two crystals been their only source, with pure elements left over or the alloy's proportions shifted, the same cells would give 1.27 J/m², or less if those elements reacted in turn", "along (001) this ordered alloy is a stack of pure planes, and the search tried only three of each face's four endings, so which parent compound's layer meets the contact, and a surplus of up to a plane, may come from that limit or from only a slight preference"]}, "run_times": ["structure search with the learned potential PET-MAD, 3 runs (139 to 184 atoms): 621 to 990 s each on 16 vCPUs (AMD EPYC).", "r²SCAN relaxation in our DFT code, 2 runs (139 to 184 atoms): 287 to 340 s each on 16 vCPUs (AMD EPYC).", "r²SCAN single point in our DFT code (139 atoms): 1,066 s on 16 vCPUs (AMD EPYC).", "r²SCAN single point in our DFT code (184 atoms): 255 s on 60 vCPUs (AMD EPYC)."]}